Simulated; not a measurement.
{"material": "amorphous SiO₂/largely crystalline HfO₂ with an oxide layer of 75% Zr and 25% Pb", "family": "dipole layers between amorphous silica and largely crystalline hafnia", "design": {"dopant": "Zr", "codopant": "Pb", "share": 25}, "added_cations_1e14_per_cm2": {"Pb": 1.81, "Zr": 5.44}, "method": "Learned potentials made this structure. NEP89 quenched the two films, and PET-MAD relaxed them, and then, with every mass set to 25 u, melted the middle of the stack at 5000 K, held it at 3200 K for 4.5 ps, cooled it to 1400 K in 9 ps and then to 100 K, and relaxed it. r²SCAN at 500 eV (PAW, Γ point, dipole correction) then relaxed it for up to 12 steps, towards 0.12 eV/Å. Atoms tagged 0 stayed where the potentials put them, and those tagged 2 moved as one body. The undoped stacks' and crystalline oxides' values were calculated beforehand in the DFT code, with the same PAW files. A threshold shift is the vacuum step of a blank, which is the same stack with a layer of HfO₂, less this stack's.", "check_against_measurements": "This method missed its check: for six elements, differences between mean shifts were 0.32 V off, where 0.25 was allowed and predicting no change gives 0.44. That supports a large change's direction, and not its size. The other quantities are unchecked. No measured shift was compared for Pb. No measured shift was compared for Zr.", "limits": "There is no silicon channel, gate metal or fixed charge, and the layer was put at the interface by hand. The potentials have no explicit long-range electrostatics. PET-MAD's energies favour large dipoles more than r²SCAN's do, so it probably exaggerates differences between layers. The slab's free faces can set its gap. The melt's height is fixed by an assumed volume for each oxide, which the added thickness mostly repeats.", "note": "This is one small glass. Its step scatters from glass to glass by 0.6 to 1.2 V, depending on the layer, so only the mean of many is a prediction. A state's shares are as the DFT code divides it among the atoms, and another division would give other shares.", "zero_of_the_shifts": "The blank only adds HfO₂ to HfO₂, which should shift nothing, yet its vacuum step lies 0.26 ± 0.05 V from that of the stack with no layer, for an unknown cause. So the zero of these shifts is unsure by about that much, and those from the blank were mostly more negative than the measured ones. This layer's mean shift is negative from the blank and positive from the stack with no layer, so the calculation doesn't show which way it moves a threshold.", "threshold_shift_of_all_cells_V": {"mean": -0.246, "standard_error": 0.059, "cells": 128, "mean_from_the_stack_with_no_layer": 0.019}, "r2SCAN": {"vacuum_step_hafnia_less_silica_eV": -1.94, "slab_gap_eV": 4.131, "highest_filled_state_shares": {"O": 0.84, "Si": 0.0, "Hf": 0.02, "Zr": 0.02, "Pb": 0.11}, "lowest_empty_state_shares": {"O": 0.42, "Si": 0.01, "Hf": 0.14, "Zr": 0.08, "Pb": 0.35}, "threshold_shift_V": -0.446, "largest_force_left_eV_per_angstrom": 0.062, "dopants": {"Pb": {"effective_coordination_number": 3.45, "oxygen_bond_angstrom": 2.38, "share_of_its_oxygens_on_Si": 0.14, "share_of_its_oxygens_on_Hf": 0.71}, "Zr": {"effective_coordination_number": 5.18, "oxygen_bond_angstrom": 2.073, "share_of_its_oxygens_on_Si": 0.46, "share_of_its_oxygens_on_Hf": 0.42}}, "Si_O_Si_bridges": 42, "oxygens_on_one_Si": 12, "O_O_bonds": 0}, "structure_from_the_learned_potentials": {"cell_angstrom": [10.5, 10.5, 29.0], "elements": "O Si Si Si O O O Si O O O Si Si O Si O Si Si Si O Si O O Si O O O Si Si O O O O O Si O O Si O O Si O O O O Si O O Si O O O O Si O Si O O O Si Si O O Si O O O O O O O O Hf O O Hf O O O O Hf O O Hf Hf O Hf O O O Hf O Hf O O O O O Hf O Hf O O O Hf O O Hf O O Hf Hf O O Hf O O O O Hf Hf O O O O Hf O Hf O O Hf O O O Hf O O O Hf O Hf O O Hf Zr O Zr O O O Pb O Zr O O O Zr O O Zr O Pb O O Zr O", "tags": "1110001111100100011011100101100111000101100000110010101100000111001000012121221112122112221111122121211122121111212222112211112222121122222211211111111111111111111111", "positions_angstrom": [[4.946, 7.137, 18.29], [4.165, 4.1, 11.427], [6.367, 7.429, 9.021], [1.159, 3.825, 5.832], [6.919, 7.622, 5.848], [6.469, 1.469, 6.069], [10.064, 4.11, 9.763], [8.866, 3.461, 10.686], [1.86, 9.979, 12.924], [7.83, 0.415, 11.065], [5.486, 8.556, 9.738], [8.874, 3.632, 6.158], [10.361, 4.846, 8.333], [3.662, 3.545, 14.941], [3.841, 4.795, 5.636], [1.033, 4.197, 7.419], [7.846, 0.888, 6.747], [7.195, 1.154, 9.758], [4.688, 9.957, 9.777], [4.77, 3.497, 5.237], [6.952, 5.682, 11.565], [10.222, 0.699, 10.272], [1.749, 9.71, 10.246], [8.081, 8.376, 6.732], [1.217, 0.791, 8.069], [8.14, 4.612, 11.514], [1.856, 8.238, 7.25], [4.534, 2.5, 13.981], [0.661, 10.362, 9.289], [8.982, 2.022, 6.451], [10.392, 9.069, 8.701], [4.215, 2.758, 12.385], [6.914, 6.443, 10.148], [7.54, 6.639, 12.76], [2.26, 1.358, 6.966], [3.602, 4.779, 7.235], [3.718, 9.927, 8.459], [9.32, 0.816, 11.625], [2.317, 4.683, 5.044], [7.673, 2.712, 9.858], [3.942, 4.98, 15.645], [7.567, 8.204, 8.291], [1.594, 2.268, 5.817], [10.159, 4.002, 5.206], [4.715, 6.122, 5.314], [6.066, 3.047, 6.12], [0.333, 5.729, 16.515], [5.615, 0.795, 9.728], [0.318, 7.854, 7.725], [0.245, 6.421, 8.499], [3.992, 9.96, 11.239], [8.157, 9.908, 6.19], [2.818, 4.877, 11.872], [4.162, 3.597, 8.177], [9.416, 2.444, 11.84], [8.876, 6.537, 13.701], [7.372, 3.883, 5.596], [3.384, 2.216, 7.778], [7.768, 0.681, 8.332], [3.17, 9.232, 7.083], [5.41, 7.195, 6.324], [4.122, 3.83, 9.796], [5.489, 5.018, 11.792], [2.524, 9.369, 11.606], [5.585, 6.609, 7.839], [2.811, 0.039, 6.19], [2.505, 7.742, 11.745], [9.612, 7.793, 6.604], [8.996, 4.578, 7.48], [4.389, 8.449, 6.392], [5.712, 3.369, 7.692], [9.864, 0.177, 18.24], [4.198, 0.048, 23.528], [1.949, 0.197, 18.186], [5.67, 0.049, 22.143], [3.227, 0.06, 19.82], [2.905, 8.805, 23.9], [8.19, 7.047, 21.948], [9.591, 1.832, 20.158], [4.368, 8.894, 19.964], [0.551, 1.845, 18.736], [8.194, 3.548, 21.95], [9.562, 8.855, 20.058], [4.198, 3.548, 23.53], [6.782, 5.301, 22.434], [3.277, 8.792, 16.151], [0.582, 5.196, 18.553], [5.665, 7.049, 22.14], [0.099, 1.798, 23.951], [0.098, 8.799, 23.953], [5.831, 1.853, 18.581], [9.931, 7.098, 18.428], [8.438, 3.584, 19.812], [7.166, 0.178, 18.416], [1.845, 3.441, 18.354], [2.945, 0.049, 21.942], [5.346, 8.797, 23.956], [1.81, 8.908, 20.263], [9.45, 3.548, 23.531], [1.361, 7.739, 14.318], [1.532, 5.303, 22.429], [3.049, 5.437, 16.909], [6.311, 1.754, 16.554], [1.786, 1.752, 20.317], [1.535, 1.8, 22.427], [0.414, 7.052, 22.138], [7.624, 6.274, 18.022], [6.785, 1.798, 22.436], [4.355, 5.342, 19.982], [7.051, 1.885, 20.281], [5.896, 8.921, 18.42], [8.445, 6.942, 19.836], [5.67, 3.549, 22.144], [7.027, 5.283, 20.268], [1.534, 8.801, 22.426], [0.419, 0.05, 22.137], [0.096, 5.3, 23.953], [5.343, 5.3, 23.956], [0.189, 8.536, 16.536], [3.249, 3.581, 19.81], [9.448, 7.049, 23.53], [8.196, 0.042, 21.95], [1.851, 5.342, 20.2], [8.819, 2.753, 15.662], [5.515, 5.042, 16.187], [8.514, 0.092, 19.892], [2.943, 3.551, 21.946], [9.453, 0.046, 23.53], [8.156, 5.301, 23.904], [8.159, 1.801, 23.905], [0.517, 8.903, 18.604], [2.903, 5.305, 23.9], [4.318, 1.756, 20.041], [7.155, 3.568, 18.188], [6.783, 8.799, 22.434], [2.938, 7.058, 21.944], [0.417, 3.551, 22.138], [2.906, 1.802, 23.899], [4.195, 7.05, 23.529], [5.346, 1.798, 23.956], [3.328, 7.11, 19.799], [9.892, 3.512, 18.286], [8.156, 8.798, 23.906], [5.794, 5.27, 18.456], [1.897, 6.319, 12.888], [9.675, 0.013, 12.962], [2.065, 7.139, 16.158], [4.65, 3.512, 18.302], [4.599, 0.098, 18.007], [10.284, 5.974, 13.049], [10.467, 3.96, 14.959], [7.414, 8.565, 16.94], [0.44, 9.562, 14.276], [4.132, 1.069, 14.649], [9.63, 5.255, 20.078], [7.034, 8.643, 20.1], [7.007, 3.467, 15.823], [9.131, 7.961, 14.49], [1.283, 0.42, 15.491], [3.131, 0.191, 16.181], [3.243, 6.062, 14.568], [8.132, 0.279, 16.248], [8.505, 5.572, 15.037], [6.09, 2.938, 14.161], [8.93, 7.193, 16.516], [1.957, 7.3, 18.296]]}, "structure_after_r2SCAN": {"cell_angstrom": [10.5, 10.5, 29.0], "elements": "O Si Si Si O O O Si O O O Si Si O Si O Si Si Si O Si O O Si O O O Si Si O O O O O Si O O Si O O Si O O O O Si O O Si O O O O Si O Si O O O Si Si O O Si O O O O O O O O Hf O O Hf O O O O Hf O O Hf Hf O Hf O O O Hf O Hf O O O O O Hf O Hf O O O Hf O O Hf O O Hf Hf O O Hf O O O O Hf Hf O O O O Hf O Hf O O Hf O O O Hf O O O Hf O Hf O O Hf Zr O Zr O O O Pb O Zr O O O Zr O O Zr O Pb O O Zr O", "tags": "1110001111100100011011100101100111000101100000110010101100000111001000012121221112122112221111122121211122121111212222112211112222121122222211211111111111111111111111", "positions_angstrom": [[4.955, 7.566, 17.94], [4.092, 4.255, 11.34], [6.362, 7.44, 9.0], [1.159, 3.825, 5.832], [6.919, 7.622, 5.848], [6.469, 1.469, 6.069], [10.023, 4.183, 9.785], [8.799, 3.538, 10.667], [2.015, 10.134, 12.936], [7.74, 0.53, 11.075], [5.51, 8.577, 9.739], [8.874, 3.632, 6.158], [10.361, 4.846, 8.333], [3.724, 3.798, 14.808], [3.841, 4.795, 5.636], [1.033, 4.197, 7.419], [7.846, 0.888, 6.747], [7.161, 1.223, 9.715], [4.718, 9.986, 9.74], [4.77, 3.497, 5.237], [6.877, 5.743, 11.503], [10.058, 0.773, 10.125], [1.695, 9.973, 10.306], [8.081, 8.376, 6.732], [1.217, 0.791, 8.069], [8.011, 4.612, 11.55], [1.856, 8.238, 7.25], [4.62, 2.781, 13.836], [0.593, 10.415, 9.263], [8.982, 2.022, 6.451], [10.392, 9.069, 8.701], [4.178, 2.922, 12.271], [6.945, 6.402, 10.052], [7.455, 6.778, 12.621], [2.26, 1.358, 6.966], [3.602, 4.779, 7.235], [3.718, 9.927, 8.459], [9.264, 0.915, 11.53], [2.317, 4.683, 5.044], [7.647, 2.779, 9.798], [3.998, 5.29, 15.383], [7.567, 8.204, 8.291], [1.594, 2.268, 5.817], [10.159, 4.002, 5.206], [4.715, 6.122, 5.314], [6.066, 3.047, 6.12], [0.382, 6.071, 16.203], [5.592, 0.851, 9.646], [0.318, 7.854, 7.725], [0.245, 6.421, 8.499], [4.039, 10.035, 11.201], [8.157, 9.908, 6.19], [2.71, 4.994, 11.715], [4.162, 3.597, 8.177], [9.398, 2.525, 11.795], [8.817, 6.7, 13.511], [7.372, 3.883, 5.596], [3.384, 2.216, 7.778], [7.768, 0.681, 8.332], [3.17, 9.232, 7.083], [5.41, 7.195, 6.324], [4.109, 3.905, 9.754], [5.366, 5.22, 11.731], [2.557, 9.523, 11.567], [5.585, 6.609, 7.839], [2.811, 0.039, 6.19], [2.47, 7.891, 11.554], [9.612, 7.793, 6.604], [8.996, 4.578, 7.48], [4.389, 8.449, 6.392], [5.712, 3.369, 7.692], [9.865, 0.584, 17.884], [4.196, 0.479, 23.146], [1.945, 0.592, 17.843], [5.669, 0.48, 21.761], [3.232, 0.48, 19.456], [2.904, 9.236, 23.518], [8.189, 7.478, 21.567], [9.592, 2.254, 19.791], [4.374, 9.322, 19.605], [0.537, 2.255, 18.367], [8.192, 3.979, 21.568], [9.566, 9.271, 19.692], [4.196, 3.98, 23.149], [6.78, 5.732, 22.053], [3.162, 9.136, 15.794], [0.569, 5.601, 18.231], [5.664, 7.48, 21.759], [0.097, 2.229, 23.569], [0.097, 9.231, 23.572], [5.844, 2.266, 18.185], [9.932, 7.5, 18.089], [8.427, 4.005, 19.439], [7.157, 0.581, 18.062], [1.834, 3.852, 17.981], [2.943, 0.48, 21.56], [5.344, 9.228, 23.574], [1.811, 9.327, 19.893], [9.448, 3.979, 23.149], [1.275, 7.886, 14.057], [1.53, 5.734, 22.047], [3.176, 5.812, 16.674], [6.41, 2.175, 16.204], [1.786, 2.179, 19.938], [1.534, 2.231, 22.046], [0.412, 7.483, 21.756], [7.62, 6.671, 17.69], [6.784, 2.23, 22.054], [4.35, 5.756, 19.619], [7.051, 2.329, 19.891], [5.907, 9.35, 18.058], [8.439, 7.364, 19.482], [5.668, 3.98, 21.762], [7.016, 5.698, 19.901], [1.533, 9.232, 22.044], [0.417, 0.481, 21.755], [0.095, 5.731, 23.572], [5.342, 5.731, 23.575], [0.163, 8.921, 16.192], [3.248, 3.989, 19.426], [9.446, 7.48, 23.149], [8.194, 0.474, 21.568], [1.857, 5.755, 19.841], [8.909, 3.048, 15.278], [5.578, 5.442, 15.844], [8.519, 0.508, 19.51], [2.941, 3.982, 21.565], [9.451, 0.477, 23.148], [8.155, 5.732, 23.522], [8.157, 2.232, 23.524], [0.516, 9.313, 18.245], [2.901, 5.736, 23.518], [4.323, 2.166, 19.655], [7.163, 4.005, 17.796], [6.782, 9.23, 22.052], [2.937, 7.489, 21.563], [0.416, 3.982, 21.756], [2.905, 2.233, 23.517], [4.193, 7.482, 23.147], [5.345, 2.23, 23.575], [3.345, 7.531, 19.432], [9.876, 3.926, 17.921], [8.155, 9.229, 23.525], [5.767, 5.691, 18.087], [1.8, 6.482, 12.66], [9.697, 0.11, 12.834], [2.096, 7.404, 15.852], [4.658, 3.918, 17.94], [4.597, 0.499, 17.618], [10.189, 6.062, 12.861], [10.649, 4.157, 14.701], [7.406, 8.951, 16.603], [0.471, 9.792, 14.157], [4.276, 1.335, 14.461], [9.619, 5.669, 19.736], [7.038, 9.066, 19.744], [7.149, 3.933, 15.5], [9.099, 8.155, 14.208], [1.238, 0.839, 15.233], [3.097, 0.537, 15.875], [3.231, 6.288, 14.286], [8.1, 0.696, 15.782], [8.439, 5.821, 14.892], [6.148, 3.338, 13.903], [8.884, 7.56, 16.224], [1.947, 7.688, 17.957]]}, "run_times": ["melt and quench of 2 cells with the learned potential PET-MAD, 64 runs (166 atoms): 2,293 to 5,320 s each on 4 vCPUs (AMD EPYC, Intel Xeon).", "r²SCAN relaxation, 128 runs (166 atoms): 128 to 1,080 s each on 16 vCPUs (AMD EPYC, Intel Xeon).", "HSE06 single point, 4 runs (166 atoms): 468 to 737 s each on 16 vCPUs (AMD EPYC, Intel Xeon)."]}